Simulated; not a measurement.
{"formula": "GaN", "crystal": "GaN", "space_group": "P6_3mc", "property": "how much a point defect lowers the lattice thermal conductivity", "of": {"defect": "Na on Ga's site", "site": "2b (0.3333, 0.6667, 0)", "charge": 1, "unpaired_electrons": 3, "guest's_distance_from_that_site_in_r²SCAN_Å": 0.03, "masses_amu": {"Na": 23.0, "Ga": 69.7}, "1e20_per_cm3_as_percent_of_the_atoms": 0.11}, "series": ["Defects on Ga's site in GaN, at a charge of +1, as scatterers of heat", "Na on Ga's site in GaN, at each charge, as a scatterer of heat", "Na on Ga's site in different crystals, at a charge of +1, as a scatterer of heat"], "method": {"programs": "VASP 6.6.1 for the forces, phono3py 4.13 for three-phonon scattering and the Boltzmann equation, FourPhonon 1.3 for four-phonon scattering, and our own scripts for the sum over the three lowest branches, isotope scattering (by Tamura's formula), relaxations, force constants and T-matrix", "steps": ["The defect's spin and starting structure were taken from a separate search of ours in VASP, among several structures.", "It was relaxed in r²SCAN in supercells of 72 and 192 sites, and from r²SCAN's structure in HSE06 and in PBEsol in 72, each at that method's own lattice constants, in a uniform background charge, with its spin held. Since one k-point can distort a defect in the small supercell, r²SCAN relaxed it there with 3 symmetric ones, and the force that one alone then leaves was taken out of the other two methods' relaxations. Its distances and stretching constants are given for the large supercell in r²SCAN, and for the small one in the other two. ", "In each of those, force constants were calculated for the guest and its first neighbours, and for any far-moved or spin-bearing atoms and their neighbours, by moves of ±0.02 Å, with symmetry used for equivalent atoms. In r²SCAN's small supercell that was done for the nearest 18 atoms, out to about the second neighbours, and every method takes the outer ones' part from there. HSE06 and PBEsol take the change from the small supercell to the large one from r²SCAN. Further out, to about 9 Å, the change in the force constants comes from the defect's strain and the pure crystal's third-order constants.", "Each phonon's rate of scattering is the T-matrix's, which holds to all orders for one defect in an endless crystal (after Mingo and others, 2010). It's averaged over the defect's orientations, multiplied by the concentration, and added to the phonon's other rates. A rate that is given for a frequency is a weighted mean over the phonons within about 12% of it, each scaled to it as the fourth power (or within about 20% and as the square, for the pure crystal's). So near a sharp resonance it can be far from the rate at that very frequency. Mass and bonds interfere, so their separate parts don't add up to the whole. A resonance here is a frequency at which one scattering channel's phase shift rises through an odd multiple of π/2, where that channel scatters as strongly as it can. It may be sharp or very broad, and is counted only if the shift goes on by at least 0.1π before it falls back. The shifts are found with the crystal's spectrum smoothed over about 0.2% of its highest frequency, so a resonance that needs a sharper feature of that spectrum, such as a flat band's edge, isn't counted. In 200 tests on coarser grids of frequencies and wavevectors, 96% gave the same result within 3%. In the others the lowest resonance moved by up to 60%, or was found on only one grid.", "The pure crystal was relaxed in each method, at 0 K and with no thermal expansion. HSE06's was relaxed in r²SCAN with the hybrid's change in the forces and stress added, as found in a supercell of 72 atoms.", "Its harmonic force constants come from moving each atom by ±0.02 Å, in r²SCAN in a supercell of 192 atoms. HSE06's and PBEsol's are those, plus the method's own difference from r²SCAN in 72 atoms. Each supercell has one k-point, away from Γ, and a cutoff of 420 eV. The dipoles' long-range part has VASP's Born charges in PBEsol, and the electronic permittivity in r²SCAN from our DFT code. It's multiplied by 1.05 in HSE06 and 0.91 in PBEsol, as fitted to their distant force constants.", "Its third- and fourth-order constants were fitted to the forces in small, randomly shaken supercells, in r²SCAN and in PBEsol. HSE06 has no fit of its own. It takes r²SCAN's, with the third order multiplied by 0.99, the ratio of the two methods' cubic forces in one shaken supercell.", "The conductivity is the lattice's alone, with three-phonon, four-phonon and natural isotope scattering, and is a mean over directions unless one is named. Relaxation times were summed over a mesh of 10,935 wavevectors, except in the three lowest branches, which our own script summed over 6,000 distinct ones that crowd towards Γ. There the three- and four-phonon rates are interpolated, with the three-phonon ones near Γ calculated on meshes two and four times as fine. For longer waves than were calculated, both are taken to fall as the square of the frequency. What the full solution of the Boltzmann equation adds to the relaxation times' result was taken from a mesh of 2,025 wavevectors, and the tunnelling between branches was added."], "known_error": "This method missed our pass mark against measurements at 300 K. For 11 impurities that give few free carriers, r²SCAN's added thermal resistivity is typically off by a factor of 1.6, either way, where the mark was 1.5. The worst three are off by 2.5 to 3, and the conductivity itself typically by 22%. Of 21 pairs of their samples that differ clearly, 15 are in the right order. A twelfth impurity gave no result. It's much worse for dopants that give free carriers. For five in Si, 3C-SiC and GaN, the measured added resistivity is typically four times r²SCAN's, and can be far more, probably because the carriers' own scattering is left out. So these values aren't those of a crystal with that many free carriers. The change in the force constants is cut off beyond the nearest atoms, in every method alike. Against r²SCAN's own forces for a frozen sound wave, on ten dopants, that put the bonds' part of the scattering off by about 10% in the middle of the acoustic band, and by a typical factor of 1.5 (2.7 at worst) at the lowest frequencies tested, either way. Against published calculations of 12 defects, r²SCAN's added resistivity is within 40% for nine. For three shallow dopants it's about two to four times smaller than theirs, which we haven't explained."}, "results": {"r²SCAN": {"mean_conductivity_at_300_K_without_free_carriers_W_per_m_K": {"pure": 236, "1e17 per cm³": 236, "1e18 per cm³": 229, "1e19 per cm³": 184, "1e20 per cm³": 81.3, "1e21 per cm³": 23.7}, "defects_per_cm3_that_lower_it_by": {"a tenth": 3.7e+18, "half": 4.4e+19}, "with_1e20_defects_per_cm3": {"fall_at_300_K_percent": 66, "added_thermal_resistivity_at_300_K_m_K_per_kW": 8.1, "conductivity_at_300_K_with_part_of_the_scattering_W_per_m_K": {"the change of mass alone": 169, "the change of the bonds alone": 72.8}, "other_conductivities_W_per_m_K": {"across c, at 300 K": {"pure": 234, "with_defects": 79.7}, "along c, at 300 K": {"pure": 241, "with_defects": 84.4}, "at 200 K": {"pure": 388, "with_defects": 107}, "at 400 K": {"pure": 169, "with_defects": 67.4}, "at 600 K": {"pure": 106, "with_defects": 51.6}, "with boundaries that limit free paths to 20 nm, at 300 K": {"pure": 21.3, "with_defects": 14.8}, "with boundaries that limit free paths to 100 nm, at 300 K": {"pure": 61.5, "with_defects": 28.6}, "with boundaries that limit free paths to 1000 nm, at 300 K": {"pure": 147, "with_defects": 47.5}}, "below_which_half_of_the_heat_is_carried_by_relaxation_times_at_300_K": {"frequency_THz": {"pure": 3.5}, "free_path_nm": {"pure": 350}}, "mean_scattering_rates_of_phonons_at_300_K_per_ns": {"1 THz": {"by_the_defects": 0.46, "by_their_mass_alone": 0.02, "by_their_bonds_alone": 0.48, "in_the_pure_crystal": 1.3}, "1.5 THz": {"by_the_defects": 2.4, "by_their_mass_alone": 0.097, "by_their_bonds_alone": 2.9, "in_the_pure_crystal": 2.2}, "2 THz": {"by_the_defects": 8.1, "by_their_mass_alone": 0.3, "by_their_bonds_alone": 13, "in_the_pure_crystal": 3.9}, "3 THz": {"by_the_defects": 51, "by_their_mass_alone": 1.5, "by_their_bonds_alone": 220, "in_the_pure_crystal": 12}, "4 THz": {"by_the_defects": 130, "by_their_mass_alone": 5.1, "by_their_bonds_alone": 92, "in_the_pure_crystal": 30}, "6 THz": {"by_the_defects": 69, "by_their_mass_alone": 38, "by_their_bonds_alone": 100, "in_the_pure_crystal": 27}}}, "lowest_resonance": {"frequency_THz": 3.7}, "the_guest's_neighbours": [{"to": "3 N", "distance_Å": 2.21, "stretching_constant_eV_per_Å2": 3.8}, {"to": "1 N", "distance_Å": 2.25, "stretching_constant_eV_per_Å2": 2.9}], "Ga's_neighbours_in_the_pure_crystal": [{"to": "4 N", "distance_Å": 1.95, "stretching_constant_eV_per_Å2": 8.2}], "principal_stiffnesses_against_moving_that_atom_alone_eV_per_Å2": {"Na": [5.0, 6.5, 6.6], "Ga in the pure crystal": [18.7, 19.2, 19.2]}}, "HSE06": {"mean_conductivity_at_300_K_without_free_carriers_W_per_m_K": {"pure": 234, "1e17 per cm³": 234, "1e18 per cm³": 228, "1e19 per cm³": 184, "1e20 per cm³": 81.8, "1e21 per cm³": 24.1}, "defects_per_cm3_that_lower_it_by": {"a tenth": 3.8e+18, "half": 4.5e+19}, "with_1e20_defects_per_cm3": {"fall_at_300_K_percent": 65, "added_thermal_resistivity_at_300_K_m_K_per_kW": 8.0, "conductivity_at_300_K_with_part_of_the_scattering_W_per_m_K": {"the change of mass alone": 173, "the change of the bonds alone": 73.6}, "other_conductivities_W_per_m_K": {"across c, at 300 K": {"pure": 235, "with_defects": 80.8}, "along c, at 300 K": {"pure": 234, "with_defects": 83.9}, "at 200 K": {"pure": 390, "with_defects": 107}, "at 400 K": {"pure": 167, "with_defects": 67.8}, "at 600 K": {"pure": 104, "with_defects": 51.6}, "with boundaries that limit free paths to 20 nm, at 300 K": {"pure": 21.5, "with_defects": 15.0}, "with boundaries that limit free paths to 100 nm, at 300 K": {"pure": 60.9, "with_defects": 28.7}, "with boundaries that limit free paths to 1000 nm, at 300 K": {"pure": 144, "with_defects": 47.0}}, "below_which_half_of_the_heat_is_carried_by_relaxation_times_at_300_K": {"frequency_THz": {"pure": 3.4}, "free_path_nm": {"pure": 370}}, "mean_scattering_rates_of_phonons_at_300_K_per_ns": {"1 THz": {"by_the_defects": 0.48, "by_their_mass_alone": 0.019, "by_their_bonds_alone": 0.5, "in_the_pure_crystal": 1.2}, "1.5 THz": {"by_the_defects": 2.5, "by_their_mass_alone": 0.093, "by_their_bonds_alone": 3.0, "in_the_pure_crystal": 2.1}, "2 THz": {"by_the_defects": 8.5, "by_their_mass_alone": 0.29, "by_their_bonds_alone": 14, "in_the_pure_crystal": 3.9}, "3 THz": {"by_the_defects": 55, "by_their_mass_alone": 1.4, "by_their_bonds_alone": 230, "in_the_pure_crystal": 12}, "4 THz": {"by_the_defects": 140, "by_their_mass_alone": 4.7, "by_their_bonds_alone": 88, "in_the_pure_crystal": 30}, "6 THz": {"by_the_defects": 70, "by_their_mass_alone": 36, "by_their_bonds_alone": 100, "in_the_pure_crystal": 29}}}, "lowest_resonance": {"frequency_THz": 3.7}, "the_guest's_neighbours": [{"to": "3 N", "distance_Å": 2.21, "stretching_constant_eV_per_Å2": 3.7}, {"to": "1 N", "distance_Å": 2.26, "stretching_constant_eV_per_Å2": 2.7}], "Ga's_neighbours_in_the_pure_crystal": [{"to": "3 N", "distance_Å": 1.94, "stretching_constant_eV_per_Å2": 8.1}, {"to": "1 N", "distance_Å": 1.95, "stretching_constant_eV_per_Å2": 7.6}], "principal_stiffnesses_against_moving_that_atom_alone_eV_per_Å2": {"Na": [4.7, 6.2, 6.5], "Ga in the pure crystal": [18.4, 19.4, 19.4]}}, "PBEsol": {"no_result": "Relaxed in PBEsol, in the small supercell, its highest filled level lies only 0.06 eV below the lowest empty one of that spin. Its vibrations would then mix those levels, which force constants don't describe."}}, "agreement": "At 300 K, 1e20 of these defects per cm³ lower the mean conductivity by 66% in r²SCAN and 65% in HSE06. So the methods agree closely on the added resistivity, whose largest value is 1.01 times the smallest. Beside that of the Ga that it replaces, the guest's mean stiffness is 68% lower in r²SCAN and 70% lower in HSE06. In r²SCAN and HSE06 the change of the bonds alone scatters more than that of mass. The lowest resonance is at 3.7 THz in r²SCAN and 3.7 THz in HSE06.", "structure": {"host": {"cell_in_Å": {"r²SCAN": {"a": 3.189, "c": 5.193}, "HSE06": {"a": 3.184, "c": 5.18}, "PBEsol": {"a": 3.181, "c": 5.182}}, "sites_in_r²SCAN": [["Ga", "2b", 0.3333, 0.6667, 0.0], ["N", "2b", 0.3333, 0.6667, 0.3768]], "starting_structure": "a calculated one from the Materials Project"}, "the_guest's_place_in_r²SCAN_as_fractions_of_the_cell": [0.34, 0.671, 0.996], "nearby_atoms_in_r²SCAN_in_Å_from_the_guest_with_x_along_a_and_y_in_the_plane_of_a_and_b": [["Na", 0.0, 0.0, 0.0], ["N", -1.82, -1.05, -0.69], ["N", 1.81, -1.06, -0.7], ["N", -0.01, 2.1, -0.7], ["N", -0.01, -0.01, 2.25], ["N", -0.02, -0.01, -3.18], ["Ga", 1.6, -0.95, -2.62], ["Ga", -0.02, 1.86, -2.62], ["Ga", -1.64, -0.95, -2.6], ["Ga", 3.23, 0.01, 0.04], ["Ga", 1.62, 2.79, 0.04], ["Ga", -1.65, 2.79, 0.04], ["Ga", 1.59, -2.83, 0.04], ["Ga", -3.24, 0.0, 0.03], ["Ga", -1.62, -2.81, 0.03], ["Ga", 1.62, -0.96, 2.65], ["Ga", -0.02, 1.88, 2.65], ["Ga", -1.65, -0.96, 2.65]]}, "notes": {"on all the methods": ["These values are for this defect alone, spread at random, with no clusters or precipitates. The higher concentrations may be far more than the crystal can dissolve.", "A charged defect comes with free carriers or with other defects that balance its charge, and their own scattering is left out, as is any heat that carriers conduct. For a shallow dopant, the free carriers can scatter more than the dopant does.", "The charge's pull on the ions is included only within the supercell. In 16 tests in r²SCAN, carrying it on to 11 Å by Coulomb's law typically raised the added resistivity by about 10% (from −4 to +21%), so it's probably a little low here, unless other charges screen that pull. The rates at the lowest frequencies typically rose by half, and at most nearly threefold, while some others fell. In 56 more tests it moved the lowest resonance by over 10% in about a tenth, and at most by a factor of two.", "Scattering by the defect's spin, or by its hopping between equivalent distortions, is left out.", "Spin–orbit coupling is left out.", "In r²SCAN, the added resistivity at 1e20 per cm³ changes by 1.8% without the finest mesh of wavevectors, by relaxation times, and by 35% if the second neighbours' own force constants come from the strain alone. So the change in the bonds reaches far, and some of it probably lies beyond the atoms that were moved.", "In the small supercell, one k-point leaves a force of up to 0.14 eV/Å in r²SCAN on the structure that was relaxed with several. So the defect feels its periodic images strongly there, and the other methods' differences from r²SCAN are less sure.", "The pure crystal's own force constants and scattering rates were calculated once beforehand, in 599 core-hours, which the runs below leave out.", "VASP prints its BRMIX warning once in a charged cell's first, rough run, since that starts from neutral atoms' density. That one is harmless."], "on r²SCAN": ["Its highest filled level lies only 0.34 eV below the lowest empty one of that spin. The force constants are sensitive to that gap, and phonons may also scatter by exciting the electrons, which is left out."], "on HSE06": ["Left free, it lost some of the symmetry of r²SCAN's structure in the small supercell, but gained under 1 meV by that. The single k-point lacks that symmetry too and is the likely cause, so it was relaxed again with the symmetry held, and that is the structure used."]}, "run_times": ["r²SCAN relaxation in VASP, 4 runs (72 to 192 atoms): 1,609 to 11,124 s each on 32 vCPUs (AMD EPYC, Intel Xeon).", "r²SCAN relaxation in VASP (72 atoms): 11,094 s on 16 vCPUs (AMD EPYC).", "r²SCAN force constants in VASP, 12 runs (72 atoms): 850 to 2,375 s each on 16 vCPUs (AMD EPYC, Intel Xeon).", "the change in the force constants, and the supercell's stability, 3 runs: 2 s each on 4 vCPUs (AMD EPYC, Intel Xeon).", "r²SCAN force constants in VASP, 4 runs (192 atoms): 6,889 to 9,040 s each on 32 vCPUs (AMD EPYC, Intel Xeon).", "the T-matrix, and the Boltzmann equation in phono3py, 2 runs: 243 to 305 s each on 16 vCPUs (AMD EPYC).", "the scattering's phase shifts, for any resonances, 2 runs: 58 to 80 s each on 16 vCPUs (AMD EPYC).", "HSE06 relaxation in VASP, 4 runs (72 atoms): 754 to 2,541 s each on 32 vCPUs (AMD EPYC, Intel Xeon).", "HSE06 single point, with the orbitals' phases, in VASP (72 atoms): 796 s on 32 vCPUs (AMD EPYC).", "HSE06 force constants in VASP, 6 runs (72 atoms): 3,287 to 6,551 s each on 32 vCPUs (AMD EPYC, Intel Xeon).", "PBEsol relaxation in VASP, 2 runs (72 atoms): 693 to 906 s each on 16 vCPUs (Intel Xeon)."]}